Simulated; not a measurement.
{"formula": "CsCeCdSe3", "space_group": "Cmcm", "property": "the gap and the moments in a hybrid functional", "method": {"name": "a hybrid functional, starting from the crystal as relaxed in r²SCAN+rVV10", "program": "dft", "settings": {"hybrid": "r2SCAN0"}, "run_in": "r²SCAN0", "as_run": ["The DFT code calculated the crystal as relaxed in r²SCAN+rVV10, with no atom moved and in its magnetic order, in r²SCAN0, which has 25% exact exchange at every range, with the rest of exchange and correlation from r²SCAN."], "in_general": "Bands and any moments are made self-consistent in the hybrid from the ground state's magnetic order, with atoms held and without spin–orbit coupling. The less a crystal screens, the more exact exchange it needs. In our tests against 125 nonmagnetic solids' measured gaps, HSE06 was mostly nearer where PBE0 gave under 5 eV, which averaged 0.5 too wide. PBE0 was nearer above. Beyond 6.5 eV both fell short. The DFT code gives the levels and the moments, and our own scripts find the band edges among them."}, "notes": ["The DFT code calculated the crystal as relaxed in r²SCAN+rVV10, with no atom moved and in its magnetic order, in r²SCAN0, which has 25% exact exchange at every range, with the rest of exchange and correlation from r²SCAN."], "structure": {"cell": {"a": 4.396, "b": 15.705, "c": 11.422}, "sites": [["Cs", "4c", 0, 0.2573, 0.25], ["Ce", "4a", 0, 0, 0], ["Cd", "4c", 0, 0.5404, 0.25], ["Se", "4c", 0, 0.9396, 0.25], ["Se", "8f", 0, 0.3761, 0.5527]], "relaxed_in": "r²SCAN+rVV10", "starting_structure": "a measured one from the Crystallography Open Database"}, "values": {"band_gap_by_r²SCAN0_in_eV": 4.07}, "notes_on_the_results": {"notes": ["Band gap (r²SCAN0): 4.07 eV, direct. That is in the zone of the magnetic cell, which is twice as large as the crystal's primitive cell and folds its bands. r²SCAN+rVV10's own gap is 1.09 eV, and direct.", "Moments in r²SCAN0: Ce 1.01 (1.02 before) μB, with a net moment of 0.00 μB per formula unit."]}, "run_times": {"this_calculation": ["r²SCAN0 single point with band energies (24 atoms, 12 k-points, bands at 6 k-points, spin-polarised): 13 min on 32 vCPUs (AMD EPYC)."]}}